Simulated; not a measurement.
{"material": "amorphous SiO₂/largely crystalline HfO₂ with an oxide layer of 50% Nb and 50% Ti", "family": "dipole layers between amorphous silica and largely crystalline hafnia", "design": {"dopant": "Nb", "codopant": "Ti", "share": 50}, "added_cations_1e14_per_cm2": {"Nb": 3.63, "Ti": 3.63}, "method": "Learned potentials made this structure. NEP89 quenched the two films, and PET-MAD relaxed them, and then, with every mass set to 25 u, melted the middle of the stack at 5000 K, held it at 3200 K for 4.5 ps, cooled it to 1400 K in 9 ps and then to 100 K, and relaxed it. r²SCAN at 500 eV (PAW, Γ point, dipole correction) then relaxed it for up to 12 steps, towards 0.12 eV/Å. Atoms tagged 0 stayed where the potentials put them, and those tagged 2 moved as one body. The undoped stacks' and crystalline oxides' values were calculated beforehand in the DFT code, with the same PAW files. A threshold shift is the vacuum step of a blank, which is the same stack with a layer of HfO₂, less this stack's.", "check_against_measurements": "This method missed its check: for six elements, differences between mean shifts were 0.32 V off, where 0.25 was allowed and predicting no change gives 0.44. That supports a large change's direction, and not its size. The other quantities are unchecked. No measured shift was compared for Nb. Measured with Ti alone, in other stacks: about +0.25 V for 1 nm of its oxide (Maeng et al., Applied Physics Letters 96, 082905, 2010).", "limits": "There is no silicon channel, gate metal or fixed charge, and the layer was put at the interface by hand. The potentials have no explicit long-range electrostatics. PET-MAD's energies favour large dipoles more than r²SCAN's do, so it probably exaggerates differences between layers. The slab's free faces can set its gap. The melt's height is fixed by an assumed volume for each oxide, which the added thickness mostly repeats.", "note": "This is one small glass. Its step scatters from glass to glass by 0.6 to 1.2 V, depending on the layer, so only the mean of many is a prediction. A state's shares are as the DFT code divides it among the atoms, and another division would give other shares.", "zero_of_the_shifts": "The blank only adds HfO₂ to HfO₂, which should shift nothing, yet its vacuum step lies 0.26 ± 0.05 V from that of the stack with no layer, for an unknown cause. So the zero of these shifts is unsure by about that much, and those from the blank were mostly more negative than the measured ones. This layer's mean shift is negative from the blank and positive from the stack with no layer, so the calculation doesn't show which way it moves a threshold.", "threshold_shift_of_all_cells_V": {"mean": -0.101, "standard_error": 0.06, "cells": 127, "mean_from_the_stack_with_no_layer": 0.162}, "r2SCAN": {"vacuum_step_hafnia_less_silica_eV": -1.883, "slab_gap_eV": 3.19, "highest_filled_state_shares": {"O": 0.95, "Si": 0.0, "Hf": 0.04, "Nb": 0.0, "Ti": 0.0}, "lowest_empty_state_shares": {"O": 0.27, "Si": 0.01, "Hf": 0.03, "Nb": 0.26, "Ti": 0.43}, "threshold_shift_V": 0.106, "largest_force_left_eV_per_angstrom": 0.082, "dopants": {"Nb": {"effective_coordination_number": 4.79, "oxygen_bond_angstrom": 1.92, "share_of_its_oxygens_on_Si": 0.32, "share_of_its_oxygens_on_Hf": 0.47}, "Ti": {"effective_coordination_number": 4.27, "oxygen_bond_angstrom": 1.858, "share_of_its_oxygens_on_Si": 0.44, "share_of_its_oxygens_on_Hf": 0.31}}, "Si_O_Si_bridges": 37, "oxygens_on_one_Si": 22, "O_O_bonds": 0}, "structure_from_the_learned_potentials": {"cell_angstrom": [10.5, 10.5, 30.0], "elements": "O O Si O Si Si Si O O O O Si O O O O O O O Si O Si O Si O Si Si O O Si O Si O O O O O Si O O Si O Si Si O O Si O O O O Si Si O O O Si O Si O O O O O O O O Si O Si Si O O O O O Hf O O Hf Hf Hf O O Hf O O O O O Hf O O Hf Hf Hf Hf O O O O O Hf O Hf O O O Hf O O O O O O O Hf Hf Hf Hf Hf O Hf Hf O O O O O O Hf O O Hf O O O Hf O O Hf O O O O O Nb O O Ti Nb O O O O O O O O Nb O Nb O O O O Ti Ti O Ti", "tags": "10101110010010010110101010010010010000111011101000000100111001110110001011212111111121122221121212111121122121122222111111212111111121111221111111111111111111111111111111", "positions_angstrom": [[3.471, 1.496, 10.238], [4.858, 1.587, 7.817], [4.999, 6.868, 9.719], [4.294, 5.002, 6.895], [9.718, 2.929, 14.491], [2.51, 1.877, 11.502], [3.918, 6.274, 15.971], [9.667, 4.363, 6.3], [8.791, 8.791, 8.443], [4.063, 2.412, 15.28], [9.619, 6.216, 7.963], [8.195, 3.984, 6.92], [0.664, 5.568, 11.903], [8.882, 0.385, 5.348], [7.023, 5.058, 6.564], [10.165, 3.937, 15.686], [2.601, 3.229, 6.084], [3.396, 2.356, 12.744], [6.638, 10.361, 11.068], [2.325, 1.642, 6.185], [10.226, 3.424, 13.084], [7.65, 1.052, 6.194], [1.798, 8.382, 11.58], [9.894, 7.629, 8.699], [2.403, 9.408, 13.908], [5.708, 5.776, 7.152], [1.197, 8.036, 6.424], [10.093, 9.52, 15.718], [0.794, 8.129, 8.021], [0.125, 5.529, 6.869], [5.741, 8.059, 10.534], [8.999, 10.402, 8.449], [2.305, 1.253, 7.788], [7.523, 2.215, 10.575], [0.942, 1.291, 5.442], [7.701, 0.554, 7.746], [5.988, 5.991, 8.74], [3.509, 1.893, 8.694], [5.99, 8.932, 13.194], [4.051, 9.709, 11.726], [4.623, 2.524, 13.765], [0.524, 9.231, 5.571], [5.604, 9.252, 11.627], [2.552, 9.63, 12.342], [7.29, 5.345, 16.088], [8.339, 3.732, 8.517], [1.006, 6.889, 18.178], [3.242, 3.494, 8.704], [4.696, 9.592, 7.26], [5.389, 7.23, 6.49], [7.774, 2.646, 6.141], [4.857, 0.524, 6.559], [4.173, 8.086, 7.168], [1.48, 3.067, 11.166], [3.883, 7.493, 8.662], [3.593, 0.827, 5.576], [0.287, 4.024, 11.697], [0.817, 7.26, 13.961], [8.136, 3.617, 10.096], [1.544, 5.079, 7.529], [6.196, 0.616, 5.661], [8.635, 0.826, 12.556], [5.37, 3.895, 13.261], [7.035, 4.614, 10.737], [0.556, 6.672, 5.803], [9.113, 0.311, 10.003], [10.203, 1.388, 14.781], [10.387, 0.167, 5.928], [2.803, 8.039, 6.307], [2.924, 4.26, 7.299], [7.976, 0.762, 11.08], [10.269, 0.291, 7.539], [3.525, 4.245, 19.955], [8.511, 0.99, 21.771], [6.184, 4.474, 22.828], [10.473, 6.49, 19.42], [1.909, 6.22, 23.805], [5.126, 6.215, 21.264], [5.806, 7.634, 19.061], [4.147, 6.195, 19.221], [0.218, 0.797, 16.857], [5.559, 9.661, 18.976], [3.374, 8.024, 19.982], [8.57, 7.972, 21.863], [9.594, 0.971, 23.582], [6.666, 9.637, 17.315], [8.451, 7.722, 17.944], [6.182, 0.973, 22.835], [8.38, 2.721, 23.929], [3.239, 7.972, 23.766], [7.072, 6.226, 22.21], [10.209, 2.502, 20.186], [1.972, 10.426, 16.233], [1.909, 9.717, 23.808], [4.097, 7.948, 21.957], [7.073, 2.722, 22.21], [1.8, 2.562, 19.75], [8.378, 6.216, 23.925], [7.59, 7.945, 15.374], [4.941, 6.441, 14.68], [6.352, 1.071, 19.246], [2.799, 6.206, 21.996], [9.596, 4.472, 23.57], [1.175, 0.877, 18.686], [5.385, 2.922, 19.134], [3.235, 0.969, 23.756], [0.158, 2.714, 22.866], [3.14, 7.654, 16.055], [7.073, 9.723, 22.213], [8.699, 4.515, 21.809], [1.284, 8.48, 18.006], [8.378, 9.717, 23.936], [0.157, 6.219, 22.869], [0.156, 9.717, 22.878], [6.182, 7.973, 22.837], [0.869, 4.467, 24.642], [4.094, 4.484, 21.951], [4.117, 0.923, 21.954], [7.018, 6.224, 18.187], [9.444, 4.421, 19.834], [1.338, 4.424, 16.733], [3.692, 2.371, 18.142], [9.594, 7.972, 23.578], [9.174, 8.133, 19.889], [3.237, 4.473, 23.754], [2.391, 6.039, 18.305], [3.832, 10.205, 18.157], [2.727, 9.644, 21.952], [7.916, 6.258, 20.149], [7.692, 9.654, 20.176], [1.486, 8.448, 15.437], [5.179, 9.738, 21.19], [0.869, 0.972, 24.652], [8.49, 1.136, 19.63], [7.175, 6.095, 12.921], [2.973, 4.995, 15.774], [3.022, 0.952, 20.289], [1.908, 2.718, 23.803], [0.868, 7.966, 24.65], [6.364, 2.924, 17.256], [2.064, 9.661, 19.613], [5.851, 4.856, 19.136], [0.257, 9.208, 20.303], [2.591, 2.81, 21.892], [9.604, 8.85, 12.901], [5.152, 2.672, 21.269], [6.798, 6.496, 14.692], [4.931, 6.154, 17.25], [9.599, 3.929, 10.637], [5.896, 5.084, 11.985], [0.293, 7.458, 12.148], [8.512, 4.696, 18.105], [1.647, 2.356, 16.547], [0.819, 4.037, 18.672], [8.1, 2.955, 14.794], [1.766, 0.496, 11.906], [7.784, 10.423, 15.049], [5.692, 1.3, 13.556], [10.011, 7.462, 10.313], [3.397, 1.147, 16.632], [9.052, 2.135, 17.553], [7.983, 3.415, 16.661], [7.626, 2.983, 20.137], [0.51, 6.384, 16.715], [4.586, 5.867, 10.956], [9.221, 10.283, 18.086], [9.272, 10.319, 13.945], [5.988, 10.301, 14.488], [4.684, 10.476, 15.666], [8.288, 9.213, 16.798]]}, "structure_after_r2SCAN": {"cell_angstrom": [10.5, 10.5, 30.0], "elements": "O O Si O Si Si Si O O O O Si O O O O O O O Si O Si O Si O Si Si O O Si O Si O O O O O Si O O Si O Si Si O O Si O O O O Si Si O O O Si O Si O O O O O O O O Si O Si Si O O O O O Hf O O Hf Hf Hf O O Hf O O O O O Hf O O Hf Hf Hf Hf O O O O O Hf O Hf O O O Hf O O O O O O O Hf Hf Hf Hf Hf O Hf Hf O O O O O O Hf O O Hf O O O Hf O O Hf O O O O O Nb O O Ti Nb O O O O O O O O Nb O Nb O O O O Ti Ti O Ti", "tags": "10101110010010010110101010010010010000111011101000000100111001110110001011212111111121122221121212111121122121122222111111212111111121111221111111111111111111111111111111", "positions_angstrom": [[3.575, 1.446, 10.216], [4.858, 1.587, 7.817], [5.023, 6.879, 9.71], [4.294, 5.002, 6.895], [10.009, 2.889, 14.393], [2.619, 1.796, 11.479], [4.226, 6.197, 15.792], [9.667, 4.363, 6.3], [8.791, 8.791, 8.443], [4.367, 2.327, 15.194], [9.619, 6.216, 7.963], [8.195, 3.984, 6.92], [0.91, 5.524, 11.706], [8.882, 0.385, 5.348], [7.023, 5.058, 6.564], [10.445, 3.894, 15.597], [2.601, 3.229, 6.084], [3.514, 2.229, 12.735], [6.795, 10.341, 11.052], [2.325, 1.642, 6.185], [10.453, 3.473, 13.011], [7.65, 1.052, 6.194], [1.998, 8.3, 11.452], [9.894, 7.629, 8.699], [2.541, 9.316, 13.798], [5.708, 5.776, 7.152], [1.197, 8.036, 6.424], [10.384, 9.495, 15.617], [0.794, 8.129, 8.021], [0.125, 5.529, 6.869], [5.843, 8.069, 10.451], [8.999, 10.402, 8.449], [2.305, 1.253, 7.788], [7.584, 2.249, 10.619], [0.942, 1.291, 5.442], [7.701, 0.554, 7.746], [5.988, 5.991, 8.74], [3.509, 1.893, 8.694], [6.174, 8.836, 13.113], [4.21, 9.708, 11.691], [4.835, 2.401, 13.644], [0.524, 9.231, 5.571], [5.754, 9.229, 11.573], [2.698, 9.561, 12.243], [7.637, 5.282, 15.95], [8.339, 3.732, 8.517], [1.417, 6.878, 18.046], [3.242, 3.494, 8.704], [4.696, 9.592, 7.26], [5.389, 7.23, 6.49], [7.774, 2.646, 6.141], [4.857, 0.524, 6.559], [4.173, 8.086, 7.168], [1.599, 2.978, 11.088], [3.883, 7.493, 8.662], [3.593, 0.827, 5.576], [0.447, 3.995, 11.575], [0.956, 7.164, 13.859], [8.195, 3.636, 10.098], [1.544, 5.079, 7.529], [6.196, 0.616, 5.661], [8.824, 0.859, 12.51], [5.547, 3.773, 13.106], [7.104, 4.667, 10.705], [0.556, 6.672, 5.803], [9.198, 0.36, 9.974], [10.543, 1.368, 14.669], [10.387, 0.167, 5.928], [2.803, 8.039, 6.307], [2.924, 4.26, 7.299], [8.087, 0.796, 11.072], [10.269, 0.291, 7.539], [3.978, 4.27, 19.808], [8.948, 1.013, 21.62], [6.637, 4.506, 22.674], [10.868, 6.493, 19.267], [2.362, 6.252, 23.651], [5.578, 6.248, 21.098], [6.228, 7.654, 18.836], [4.58, 6.225, 19.042], [0.576, 0.751, 16.744], [5.97, 9.678, 18.877], [3.845, 8.06, 19.83], [9.026, 7.997, 21.702], [10.047, 1.004, 23.428], [7.099, 9.848, 17.264], [8.864, 7.74, 17.781], [6.635, 1.006, 22.681], [8.833, 2.753, 23.775], [3.692, 8.004, 23.612], [7.525, 6.258, 22.056], [10.622, 2.475, 19.998], [2.308, 10.37, 16.1], [2.362, 9.75, 23.654], [4.558, 7.971, 21.816], [7.525, 2.755, 22.056], [2.25, 2.552, 19.578], [8.831, 6.248, 23.771], [7.64, 7.955, 15.436], [5.191, 6.245, 14.434], [6.714, 1.116, 19.216], [3.246, 6.241, 21.846], [10.049, 4.504, 23.416], [1.641, 0.851, 18.524], [5.733, 2.958, 19.0], [3.688, 1.002, 23.602], [0.61, 2.746, 22.712], [3.443, 7.574, 15.792], [7.525, 9.756, 22.059], [9.153, 4.551, 21.658], [1.685, 8.47, 17.868], [8.83, 9.75, 23.782], [0.61, 6.251, 22.715], [0.609, 9.75, 22.724], [6.634, 8.006, 22.683], [1.322, 4.499, 24.488], [4.55, 4.521, 21.808], [4.573, 0.96, 21.814], [7.45, 6.235, 18.005], [9.852, 4.411, 19.676], [1.653, 4.36, 16.594], [4.006, 2.392, 18.037], [10.047, 8.004, 23.424], [9.605, 8.172, 19.715], [3.69, 4.506, 23.6], [2.81, 6.062, 18.173], [4.239, 10.209, 18.04], [3.178, 9.661, 21.809], [8.324, 6.283, 19.98], [8.094, 9.662, 20.036], [1.712, 8.325, 15.338], [5.619, 9.755, 21.068], [1.322, 1.004, 24.498], [8.882, 1.154, 19.477], [7.44, 6.065, 12.874], [3.296, 4.897, 15.664], [3.45, 0.958, 20.169], [2.361, 2.751, 23.649], [1.321, 7.998, 24.496], [6.692, 2.876, 17.142], [2.5, 9.658, 19.492], [6.263, 4.881, 18.935], [0.714, 9.177, 20.19], [3.044, 2.845, 21.746], [9.858, 8.853, 12.808], [5.588, 2.72, 21.146], [7.032, 6.463, 14.621], [5.295, 6.177, 17.031], [9.682, 3.918, 10.606], [6.006, 5.132, 11.992], [0.499, 7.381, 12.034], [8.921, 4.682, 17.946], [1.956, 2.325, 16.434], [1.234, 4.063, 18.548], [8.397, 2.869, 14.709], [1.862, 0.411, 11.843], [8.099, 10.356, 14.91], [5.908, 1.181, 13.43], [10.043, 7.443, 10.306], [3.715, 1.077, 16.548], [9.388, 2.081, 17.454], [8.316, 3.374, 16.554], [8.065, 3.033, 20.001], [0.907, 6.393, 16.572], [4.661, 5.917, 10.995], [9.664, 10.232, 18.022], [9.584, 10.316, 13.8], [6.281, 10.21, 14.397], [5.009, 10.403, 15.595], [8.634, 9.235, 16.666]]}, "run_times": ["melt and quench of 2 cells with the learned potential PET-MAD, 64 runs (170 atoms): 3,146 to 6,176 s each on 4 vCPUs (AMD EPYC, Intel Xeon).", "r²SCAN relaxation, 128 runs (170 atoms): 121 to 944 s each on 16 vCPUs (AMD EPYC, Intel Xeon).", "HSE06 single point, 4 runs (170 atoms): 525 to 1,645 s each on 16 vCPUs (AMD EPYC, Intel Xeon)."]}